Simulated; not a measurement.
{"material": "YSb on Si(111)", "family": "metallic compounds on silicon and germanium", "design": {"semiconductor": "Si", "face": "(111)", "contact": "YSb"}, "name": "YSb on Si(111)", "semiconductor": "Si", "semiconductor_face": "(111)", "contact": "YSb", "contact_structure": "rock salt", "contact_space_group": "Fm-3m", "spin": "none, so any magnetic order is left out", "terminating_element": null, "segregated_element": null, "method": "Periodic cells of alternating semiconductor and contact, each with two interfaces and its own orientation of the contact, which takes the strain. The learned potential PET-MAD chose each cell's endings and arrangement. Our DFT code then relaxed all but the semiconductor's middle in r²SCAN (PAW, 480 eV). A barrier joins r²SCAN's Fermi level to the bulk's HSE06 band edges through the electrostatic potential in that middle, with spin–orbit coupling in the valence edge. It and the interface energy are means of the cell's two interfaces. The interface energy is against the bulk semiconductor and the strained contact, whose strain energy is the learned potential's, at the chemical potentials given, and against the pure element for any added atoms. A relaxation has settled once its forces are under 0.12 eV/Å and the next step promises under 0.03 eV, or once they are under 0.35 eV/Å and two steps have gained under 0.03 eV.", "check_against_measurements": {"summary": "This method failed its comparison with measurements on such contacts. Against published barriers of 12 compound contacts on Si and Ge, half of them sputtered nitrides and most with one reading, it was 0.30 eV off (root mean square). The difference between two contacts was 0.36 eV off, which is worse than the 0.26 eV of predicting none, and had the right sign in only 7 of 18 pairs that differ by 0.2 eV or more. Three of the nitrides, including the worst miss, had an amorphous layer at the interface, which the calculation lacks, but it fails without them too. SiGe and interface energies are unchecked. So these values are this method's, and aren't known to be a real contact's.", "properties": {}}, "notes": ["with one cell, the barrier is that of the arrangement found, and another search could give a different one", "every interface is clean and at 0 K; the search lets the outer 3 to 4 Å of each crystal mix, which for a reactive metal can take up most or all of the contact, as that may be only 11 Å thick", "the search is short and can miss the lowest arrangement, and the barriers have no image lowering or band bending", "the k-mesh is shifted to leave out the zone's centre, so states at a band's very edge aren't sampled; a negative barrier means that the Fermi level lies in the band, and its size is rough", "VASP supplied the band edges' small steps from the k-mesh to the true extrema, and the spin–orbit shift"], "electron_barrier_eV": 0.45, "hole_barrier_eV": 0.66, "hse06_band_gap_eV": 1.12, "interface_energy_J_per_m2": 0.72, "values_are": "means over the cells", "cells_without_a_result": 0, "barrier_standard_error_eV": 0.14, "barrier_standard_error_is": "from the 0.14 eV by which such a contact's cells usually scatter", "chemical_potentials_against_the_elements_eV": {"Si": 0.0, "Y": -1.42, "Sb": -1.42}, "cells": [{"contact_face": "(111)", "contact_strains_percent": [1.2, 1.2], "area_angstrom2": 51.3, "formula": "Sb12Si60Y17", "electron_barrier_eV": 0.45, "hole_barrier_eV": 0.66, "interface_energy_J_per_m2": 0.72, "rough_electron_barriers_at_the_semiconductors_upper_and_lower_faces_from_the_field_in_its_middle_eV": [0.53, 0.38], "k_mesh": [4, 4, 1], "largest_force_eV_per_angstrom": 0.045, "relaxation_settled": true, "thickest_mixed_layer_angstrom": 1.5, "contact_atoms": 29, "contact_atoms_over_3.6_angstrom_from_the_semiconductors": 21, "structure_from_the_learned_potential": {"lattice_angstrom": [[7.693, 0.0, 0.0], [-3.846, 6.662, 0.0], [0.626, 1.122, 41.133]], "species": ["Sb", "Sb", "Sb", "Y", "Y", "Y", "Si", "Si", "Si", "Si", "Y", "Y", "Si", "Si", "Si", "Si", "Si", "Si", "Si", "Si", "Si", "Si", "Si", "Si", "Si", "Si", "Si", "Si", "Si", "Si", "Si", "Si", "Si", "Si", "Si", "Si", "Si", "Si", "Si", "Si", "Si", "Si", "Si", "Si", "Si", "Si", "Si", "Si", "Si", "Si", "Si", "Si", "Si", "Si", "Si", "Si", "Si", "Si", "Si", "Si", "Si", "Si", "Si", "Si", "Si", "Si", "Si", "Si", "Y", "Y", "Y", "Sb", "Sb", "Sb", "Y", "Y", "Y", "Sb", "Sb", "Sb", "Y", "Y", "Y", "Sb", "Sb", "Sb", "Y", "Y", "Y"], "cartesian_positions_angstrom": [[1.927, 5.556, -15.039], [-1.919, 3.333, -15.027], [1.927, 1.112, -15.014], [4.513, 1.115, -13.213], [0.641, 3.348, -13.219], [4.487, 5.536, -13.215], [3.408, 3.344, -11.605], [-0.725, 5.378, -11.604], [6.953, 1.277, -11.612], [-1.916, 3.332, -10.906], [1.926, 1.114, -10.336], [1.935, 5.551, -10.157], [-1.918, 3.331, -8.428], [-3.809, 6.649, -8.267], [1.902, 3.312, -8.267], [3.852, 0.028, -8.267], [3.868, 4.407, -7.487], [-0.033, 4.442, -7.486], [5.798, 1.143, -7.488], [1.935, 1.109, -7.401], [1.923, 1.11, -5.104], [0.0, 4.442, -5.104], [5.77, 1.11, -5.104], [3.846, 4.442, -5.104], [3.846, 2.221, -4.318], [1.923, 5.552, -4.318], [0.0, 2.221, -4.318], [-1.923, 5.552, -4.318], [3.846, 2.221, -1.963], [1.923, 5.552, -1.963], [0.0, 2.221, -1.963], [-1.923, 5.552, -1.963], [-1.923, 3.331, -1.178], [-3.846, 6.662, -1.178], [1.923, 3.331, -1.178], [0.0, 6.662, -1.178], [-1.923, 3.331, 1.178], [-3.846, 6.662, 1.178], [1.923, 3.331, 1.178], [0.0, 6.662, 1.178], [0.0, 4.442, 1.963], [1.923, 1.11, 1.963], [3.846, 4.442, 1.963], [5.77, 1.11, 1.963], [0.0, 4.442, 4.318], [1.923, 1.11, 4.318], [3.846, 4.442, 4.318], [5.77, 1.11, 4.318], [1.923, 5.552, 5.104], [3.846, 2.221, 5.104], [-1.923, 5.552, 5.104], [0.0, 2.221, 5.104], [-0.006, 2.219, 7.439], [-1.946, 5.552, 7.471], [3.851, 2.233, 7.472], [1.922, 5.534, 7.472], [-0.007, 6.661, 8.22], [7.671, 0.021, 8.249], [-1.901, 3.33, 8.253], [1.904, 3.304, 8.252], [3.832, -0.001, 10.574], [7.623, 0.01, 10.609], [1.928, 3.274, 10.613], [-1.898, 3.374, 10.614], [3.831, 4.44, 11.338], [5.704, 1.159, 11.507], [1.89, 1.035, 11.508], [0.058, 4.461, 11.509], [-0.017, 2.224, 13.461], [3.835, 0.003, 13.653], [3.836, 4.453, 14.141], [2.48, 2.173, 15.467], [-1.211, 4.42, 15.471], [6.378, 0.098, 15.475], [1.28, 4.461, 17.306], [1.277, -0.003, 17.307], [5.104, 2.234, 17.307], [-0.013, 2.233, 19.018], [3.834, 4.453, 19.05], [3.833, 0.011, 19.031], [6.403, 0.017, 20.826], [2.549, 2.232, 20.826], [-1.289, 4.448, 20.83], [1.275, 4.459, 22.573], [1.267, 0.012, 22.573], [5.114, 2.231, 22.574], [-0.003, 2.243, 24.365], [3.843, 4.446, 24.373], [3.826, 0.012, 24.368]]}, "structure_relaxed_in_r2scan": {"lattice_angstrom": [[7.693, 0.0, 0.0], [-3.846, 6.662, 0.0], [0.622, 1.121, 41.102]], "species": ["Sb", "Sb", "Sb", "Y", "Y", "Y", "Si", "Si", "Si", "Si", "Y", "Y", "Si", "Si", "Si", "Si", "Si", "Si", "Si", "Si", "Si", "Si", "Si", "Si", "Si", "Si", "Si", "Si", "Si", "Si", "Si", "Si", "Si", "Si", "Si", "Si", "Si", "Si", "Si", "Si", "Si", "Si", "Si", "Si", "Si", "Si", "Si", "Si", "Si", "Si", "Si", "Si", "Si", "Si", "Si", "Si", "Si", "Si", "Si", "Si", "Si", "Si", "Si", "Si", "Si", "Si", "Si", "Si", "Y", "Y", "Y", "Sb", "Sb", "Sb", "Y", "Y", "Y", "Sb", "Sb", "Sb", "Y", "Y", "Y", "Sb", "Sb", "Sb", "Y", "Y", "Y"], "cartesian_positions_angstrom": [[1.929, 5.547, -14.979], [-1.916, 3.322, -14.993], [1.928, 1.105, -14.986], [4.5, 1.117, -13.21], [0.637, 3.33, -13.204], [4.5, 5.531, -13.204], [3.392, 3.337, -11.597], [-0.711, 5.369, -11.591], [6.946, 1.247, -11.596], [-1.921, 3.318, -10.905], [1.918, 1.09, -10.314], [1.926, 5.529, -10.112], [-1.908, 3.333, -8.439], [-3.817, 6.665, -8.259], [1.934, 3.31, -8.257], [3.848, 0.019, -8.261], [3.889, 4.421, -7.488], [-0.019, 4.432, -7.49], [5.783, 1.146, -7.487], [1.938, 1.109, -7.398], [1.923, 1.11, -5.104], [0.0, 4.442, -5.104], [5.77, 1.11, -5.104], [3.846, 4.442, -5.104], [3.846, 2.221, -4.318], [1.923, 5.552, -4.318], [0.0, 2.221, -4.318], [-1.923, 5.552, -4.318], [3.846, 2.221, -1.963], [1.923, 5.552, -1.963], [0.0, 2.221, -1.963], [-1.923, 5.552, -1.963], [-1.923, 3.331, -1.178], [-3.846, 6.662, -1.178], [1.923, 3.331, -1.178], [0.0, 6.662, -1.178], [-1.923, 3.331, 1.178], [-3.846, 6.662, 1.178], [1.923, 3.331, 1.178], [0.0, 6.662, 1.178], [0.0, 4.442, 1.963], [1.923, 1.11, 1.963], [3.846, 4.442, 1.963], [5.77, 1.11, 1.963], [0.0, 4.442, 4.318], [1.923, 1.11, 4.318], [3.846, 4.442, 4.318], [5.77, 1.11, 4.318], [1.923, 5.552, 5.104], [3.846, 2.221, 5.104], [-1.923, 5.552, 5.104], [0.0, 2.221, 5.104], [-0.004, 2.217, 7.439], [-1.944, 5.556, 7.473], [3.856, 2.233, 7.473], [1.921, 5.533, 7.473], [-0.006, 6.664, 8.226], [7.667, 0.02, 8.256], [-1.899, 3.334, 8.254], [1.905, 3.302, 8.253], [3.833, 0.006, 10.585], [7.632, -0.003, 10.612], [1.921, 3.287, 10.608], [-1.907, 3.365, 10.61], [3.827, 4.432, 11.339], [5.715, 1.16, 11.489], [1.885, 1.047, 11.488], [0.049, 4.462, 11.484], [-0.012, 2.24, 13.459], [3.84, 0.019, 13.661], [3.845, 4.46, 14.138], [2.501, 2.183, 15.457], [-1.208, 4.434, 15.459], [6.38, 0.093, 15.46], [1.29, 4.458, 17.313], [1.268, 0.004, 17.313], [5.111, 2.246, 17.313], [-0.011, 2.232, 19.014], [3.838, 4.453, 19.046], [3.836, 0.011, 19.022], [6.4, 0.013, 20.848], [2.555, 2.234, 20.85], [-1.291, 4.454, 20.849], [1.271, 4.449, 22.574], [1.27, 0.008, 22.575], [5.118, 2.232, 22.576], [-0.01, 2.226, 24.38], [3.833, 4.458, 24.382], [3.842, 0.017, 24.383]]}}], "notes_on_the_results": {"notes": ["the chemical potentials given are in the middle of the range that the two crystals allow; the search could add or remove atoms at those, as if from a reservoir, and the interface energy includes what that gained; had the two crystals been their only source, with pure elements left over, the same cells would give about 1.8 J/m², or less if those elements reacted in turn"]}, "run_times": ["structure search with the learned potential PET-MAD (89 atoms): 284 s on 16 vCPUs (Intel Xeon).", "r²SCAN relaxation in our DFT code (89 atoms): 36 s on 16 vCPUs (AMD EPYC).", "r²SCAN single point in our DFT code (89 atoms): 92 s on 16 vCPUs (AMD EPYC)."]}